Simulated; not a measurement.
{"formula": "Sc3CuS", "space_group": "Cmcm", "property": "orbital make-up of the electronic states", "method": {"name": "r²SCAN, with Löwdin's projections of the states", "program": "our DFT code", "known_error": "In our tests on 61 crystals, our DFT code and VASP agreed within 0.05 eV on a centre and 1 point on a share nine times in ten, but another choice of orbitals often changes a share by 10 to 60% of itself, and typically moves a centre by 0.1 eV, or by 0.3 for an early metal's d and 0.7 for a metal's p."}, "notes": ["Our DFT code projects the states on free atoms' orbitals, made orthogonal by Löwdin's method, and our own script averages over energy, so counts and shares are approximate.", "A shell's centre is the mean energy of the middle 80% of its filled states, over all its element's atoms, and its marks are the means around their 10% and 90% points. Its count includes its share of the bonds, so a formally empty shell has one too.", "Energies are from the Fermi level, and states are counted down to −12 eV, or −17 for Sc 3d and S 3p. A shell may have gaps between its marks, so its centre is a mean and needn't be a level. Weight in a distant band can pull a mark far out, and the centre too.", "Densities of states are of both spins, and are converged to about 5%, except beside narrow peaks and in dips. Those at the Fermi level are averaged over about 0.1 eV, so beside a steep edge they take in its tail.", "The rest of the states lies in shells that aren't named, such as most elements' outer s, or in no orbital, as between the atoms. Most metals' empty p shells aren't projected on, so their neighbours' counts and shares take in part of that weight.", "The d shell of Sc is wide enough to take in part of the neighbours' states, so its weight in the filled states and at the Fermi level can be too high."], "caution": "The crystal's structure or ground state is in some doubt; see the notes after the results.", "values": {"filled_shells": {"Sc 3d": {"electrons_per_atom": 1.9, "centre_eV": -1.72, "lower_mark_eV": -5.7, "upper_mark_eV": -0.2}, "Cu 3d": {"electrons_per_atom": 9.7, "centre_eV": -3.31, "lower_mark_eV": -3.5, "upper_mark_eV": -3.1}, "S 3p": {"electrons_per_atom": 4.7, "centre_eV": -5.28, "lower_mark_eV": -6.2, "upper_mark_eV": -3.7}}, "states_at_the_fermi_level_per_eV_per_atom": 0.57, "mean_states_per_eV_per_atom_in_ranges_from_the_fermi_level": {"−1.5 to 0 eV": 0.74, "−0.3 to 0 eV": 0.72, "0 to 0.3 eV": 0.63, "0 to 1.5 eV": 0.81}, "shares_at_the_fermi_level_percent": {"Sc 3d": 80, "Cu 3d": 3, "S 3p": 1, "the rest": 16}, "states_at_the_fermi_level_per_eV_per_atom_of_its_element": {"Sc 3d": 0.76, "Cu 3d": 0.075, "S 3p": 0.032}}, "structure": {"cell": {"a": 3.556, "b": 11.637, "c": 9.402}, "sites": [["Sc", "4c", 0, 0.0771, 0.25], ["Sc", "8f", 0, 0.3546, 0.0723], ["Cu", "4c", 0, 0.7486, 0.25], ["S", "4a", 0, 0, 0]], "relaxed_in": "r²SCAN", "starting_structure": "a calculated one from the Open Quantum Materials Database"}, "ground_state": {"method": "r²SCAN", "program": "our DFT code", "energy_above_hull_meV_per_atom": 33, "magnetic_order": "antiferromagnetic", "kind_of_order_is_decided_in_this_method": false}, "notes_on_the_results": {"notes": ["Within 1.5 eV of the Fermi level the density of states, per eV and atom and averaged over about 0.1 eV, is highest (1.11) at +1.10 eV. Within 1.5 eV of the Fermi level it is lowest (0.35) at the lower end of that range.", "The remaining notes are on the crystal's structure and ground state.", "The magnetic order is undecided, since the lowest states are too close to rank with confidence. Only some starts reach its moments, and DFT often gives such a metal moments that the real one lacks, so this one's may not be real."]}, "run_times": {"this_property": ["Our DFT code, r²SCAN single point with density of states (10 atoms, 400 k-points, 2,527-point k-mesh for the density of states, spin-polarised): 2.8 min on 16 vCPUs (AMD EPYC)."]}}